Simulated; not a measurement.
{"material": "amorphous SiO₂/largely crystalline HfO₂ with an oxide layer of 50% Nb and 50% Ta", "family": "dipole layers between amorphous silica and largely crystalline hafnia", "design": {"dopant": "Nb", "codopant": "Ta", "share": 50}, "added_cations_1e14_per_cm2": {"Nb": 3.63, "Ta": 3.63}, "method": "Learned potentials made this structure. NEP89 quenched the two films, and PET-MAD relaxed them, and then, with every mass set to 25 u, melted the middle of the stack at 5000 K, held it at 3200 K for 4.5 ps, cooled it to 1400 K in 9 ps and then to 100 K, and relaxed it. r²SCAN at 500 eV (PAW, Γ point, dipole correction) then relaxed it for up to 12 steps, towards 0.12 eV/Å. Atoms tagged 0 stayed where the potentials put them, and those tagged 2 moved as one body. The undoped stacks' and crystalline oxides' values were calculated beforehand in the DFT code, with the same PAW files. A threshold shift is the vacuum step of a blank, which is the same stack with a layer of HfO₂, less this stack's.", "check_against_measurements": "This method missed its check: for six elements, differences between mean shifts were 0.32 V off, where 0.25 was allowed and predicting no change gives 0.44. That supports a large change's direction, and not its size. The other quantities are unchecked. No measured shift was compared for Nb.", "limits": "There is no silicon channel, gate metal or fixed charge, and the layer was put at the interface by hand. The potentials have no explicit long-range electrostatics. PET-MAD's energies favour large dipoles more than r²SCAN's do, so it probably exaggerates differences between layers. The slab's free faces can set its gap. The melt's height is fixed by an assumed volume for each oxide, which the added thickness mostly repeats.", "note": "This is one small glass. Its step scatters from glass to glass by 0.6 to 1.2 V, depending on the layer, so only the mean of many is a prediction. A state's shares are as the DFT code divides it among the atoms, and another division would give other shares.", "zero_of_the_shifts": "The blank only adds HfO₂ to HfO₂, which should shift nothing, yet its vacuum step lies 0.26 ± 0.05 V from that of the stack with no layer, for an unknown cause. So the zero of these shifts is unsure by about that much, and those from the blank were mostly more negative than the measured ones. This layer's mean shift is negative from the blank and positive from the stack with no layer, so the calculation doesn't show which way it moves a threshold.", "threshold_shift_of_all_cells_V": {"mean": -0.201, "standard_error": 0.067, "cells": 128, "mean_from_the_stack_with_no_layer": 0.063}, "r2SCAN": {"vacuum_step_hafnia_less_silica_eV": -0.696, "slab_gap_eV": 3.015, "highest_filled_state_shares": {"O": 0.95, "Si": 0.0, "Hf": 0.04, "Nb": 0.0, "Ta": 0.01}, "lowest_empty_state_shares": {"O": 0.32, "Si": 0.0, "Hf": 0.06, "Nb": 0.6, "Ta": 0.02}, "threshold_shift_V": -1.162, "largest_force_left_eV_per_angstrom": 0.096, "dopants": {"Nb": {"effective_coordination_number": 5.09, "oxygen_bond_angstrom": 1.941, "share_of_its_oxygens_on_Si": 0.0, "share_of_its_oxygens_on_Hf": 0.62}, "Ta": {"effective_coordination_number": 5.3, "oxygen_bond_angstrom": 1.956, "share_of_its_oxygens_on_Si": 0.29, "share_of_its_oxygens_on_Hf": 0.43}}, "Si_O_Si_bridges": 42, "oxygens_on_one_Si": 11, "O_O_bonds": 0}, "structure_from_the_learned_potentials": {"cell_angstrom": [10.5, 10.5, 30.0], "elements": "O O Si O Si O O O O O Si Si O O O O O O O Si O O Si O O O O O Si O O O O Si O Si O Si O O Si O O O Si O O O Si O Si Si Si Si Si O O O O O O O O O Si Si Si Si O Si O Si Hf O O O Hf Hf O O O O O O Hf Hf O O O O O O O O O O O O O O O Hf Hf O O Hf Hf O O Hf Hf O O O Hf O O Hf Hf Hf O Hf O O O O O Hf O O Hf Hf O Hf O O O O Hf Hf O O Hf Hf O Nb O O O O O O O O Nb O O Nb Ta O Ta Ta O O O O O O O Nb Ta O", "tags": "0001001101111000001110110011010100000101011001001011111111001111100000001122122121212221211112212222221121111222212211221121211222112111121211121111111111111111111111111111", "positions_angstrom": [[3.497, 2.172, 6.365], [4.709, 10.22, 8.692], [0.591, 2.062, 8.726], [7.246, 2.475, 9.228], [2.102, 1.363, 6.375], [1.678, 7.81, 5.267], [0.848, 1.706, 10.237], [3.995, 4.127, 12.457], [9.574, 1.588, 8.383], [8.376, 0.81, 10.748], [7.153, 4.0, 9.745], [9.866, 4.794, 11.19], [6.164, 4.293, 10.972], [1.025, 2.388, 5.709], [9.637, 4.157, 6.458], [4.038, 8.484, 5.919], [7.383, 0.137, 8.334], [5.687, 0.768, 6.525], [4.7, 8.24, 10.69], [4.912, 5.115, 11.618], [10.458, 6.016, 10.309], [10.448, 8.305, 9.0], [4.695, 1.036, 9.648], [8.682, 4.236, 10.23], [1.365, 6.654, 7.647], [8.922, 6.267, 8.078], [8.45, 7.537, 10.596], [2.295, 7.75, 9.918], [2.509, 8.99, 6.025], [9.277, 9.52, 12.247], [2.26, 10.498, 5.5], [4.616, 1.21, 11.164], [4.19, 7.248, 8.295], [8.236, 1.189, 9.202], [9.948, 6.637, 5.732], [6.011, 10.142, 7.666], [7.526, 5.428, 6.038], [3.813, 7.206, 9.849], [5.747, 3.474, 6.439], [5.979, 2.824, 13.655], [4.978, 2.168, 6.979], [0.98, 8.917, 17.274], [0.566, 3.809, 11.594], [4.911, 2.234, 8.622], [9.001, 5.64, 6.586], [8.407, 7.492, 13.482], [5.216, 6.1, 6.399], [1.629, 1.094, 7.923], [0.863, 2.219, 11.769], [0.963, 3.523, 8.086], [7.669, 7.641, 14.973], [9.516, 7.027, 9.44], [5.291, 8.046, 12.18], [6.556, 1.494, 14.314], [8.252, 8.286, 12.053], [3.997, 5.713, 10.399], [8.699, 8.239, 16.043], [2.261, 1.812, 12.34], [6.573, 4.87, 8.492], [2.074, 9.091, 7.577], [6.721, 8.8, 12.093], [4.307, 8.734, 13.252], [10.131, 1.538, 12.573], [9.239, 3.432, 15.012], [8.87, 0.588, 12.288], [6.244, 4.941, 6.885], [4.938, 7.596, 6.927], [1.471, 7.997, 8.573], [6.199, 8.6, 7.199], [1.042, 6.544, 6.048], [1.518, 5.007, 5.764], [0.704, 3.779, 6.484], [9.824, 6.83, 20.651], [0.81, 3.831, 17.327], [6.436, 6.464, 22.918], [9.936, 3.941, 22.728], [2.75, 1.857, 20.088], [8.186, 5.349, 23.21], [8.182, 9.228, 24.664], [5.083, 0.099, 21.124], [6.436, 3.94, 22.726], [8.158, 5.548, 21.063], [2.936, 6.464, 22.92], [2.9, 10.328, 15.569], [4.686, 5.35, 23.21], [1.184, 0.101, 23.196], [8.189, 6.789, 24.73], [8.069, 2.91, 20.673], [9.935, 1.221, 22.91], [2.79, 2.475, 14.769], [0.866, 8.221, 20.424], [4.705, 7.989, 20.891], [3.08, 6.099, 19.471], [4.683, 9.229, 24.668], [4.686, 6.788, 24.733], [1.171, 5.811, 21.083], [6.433, 9.192, 22.714], [4.684, 3.975, 24.679], [9.936, 6.466, 22.908], [4.684, 1.533, 24.725], [9.936, 9.195, 22.712], [6.437, 7.939, 24.301], [10.257, 7.446, 17.024], [6.602, 5.511, 19.137], [2.936, 9.19, 22.714], [6.46, 6.888, 20.726], [9.869, 1.705, 20.514], [9.803, 0.091, 19.186], [4.167, 2.153, 16.82], [1.185, 5.349, 23.209], [9.936, 7.937, 24.295], [1.186, 3.975, 24.681], [1.185, 1.533, 24.727], [2.937, 9.397, 19.947], [2.936, 7.938, 24.301], [2.935, 1.216, 22.909], [1.946, 1.053, 18.32], [4.745, 4.452, 19.387], [9.936, 2.682, 24.308], [6.435, 2.682, 24.306], [4.115, 8.19, 18.183], [4.031, 2.28, 13.117], [8.184, 3.975, 24.682], [6.74, 0.386, 18.983], [2.934, 3.94, 22.725], [9.348, 7.837, 18.798], [0.941, 3.031, 20.252], [4.684, 0.1, 23.194], [1.181, 6.788, 24.73], [6.435, 1.216, 22.912], [8.176, 9.438, 19.61], [1.142, 9.8, 19.035], [8.185, 1.533, 24.729], [2.722, 7.51, 20.939], [1.164, 0.619, 20.951], [8.159, 0.391, 21.098], [4.961, 5.451, 21.112], [1.184, 9.228, 24.667], [1.411, 4.775, 19.186], [8.185, 0.103, 23.195], [9.852, 5.256, 19.275], [1.46, 6.288, 17.579], [6.33, 1.729, 20.622], [2.935, 2.682, 24.304], [7.442, 6.015, 15.193], [3.353, 6.77, 17.325], [0.391, 1.468, 16.131], [5.324, 10.112, 16.763], [6.288, 8.43, 14.966], [6.933, 1.651, 15.922], [8.4, 4.337, 17.322], [8.21, 8.052, 21.07], [4.576, 2.754, 20.727], [7.779, 0.847, 13.451], [4.855, 9.514, 19.476], [10.267, 6.097, 15.372], [4.438, 5.328, 17.422], [2.343, 1.442, 16.208], [5.699, 1.349, 17.404], [4.345, 0.834, 18.938], [8.979, 5.179, 14.479], [8.112, 4.267, 19.178], [9.266, 2.483, 18.633], [5.47, 6.434, 12.427], [9.18, 5.171, 12.607], [6.474, 8.375, 19.22], [3.627, 7.666, 15.658], [5.165, 0.565, 14.202], [6.266, 2.968, 18.769], [9.858, 2.93, 16.84], [4.562, 9.262, 15.088], [2.991, 3.527, 18.932]]}, "structure_after_r2SCAN": {"cell_angstrom": [10.5, 10.5, 30.0], "elements": "O O Si O Si O O O O O Si Si O O O O O O O Si O O Si O O O O O Si O O O O Si O Si O Si O O Si O O O Si O O O Si O Si Si Si Si Si O O O O O O O O O Si Si Si Si O Si O Si Hf O O O Hf Hf O O O O O O Hf Hf O O O O O O O O O O O O O O O Hf Hf O O Hf Hf O O Hf Hf O O O Hf O O Hf Hf Hf O Hf O O O O O Hf O O Hf Hf O Hf O O O O Hf Hf O O Hf Hf O Nb O O O O O O O O Nb O O Nb Ta O Ta Ta O O O O O O O Nb Ta O", "tags": "0001001101111000001110110011010100000101011001001011111111001111100000001122122121212221211112212222221121111222212211221121211222112111121211121111111111111111111111111111", "positions_angstrom": [[3.497, 2.172, 6.365], [4.709, 10.22, 8.692], [0.591, 2.062, 8.726], [7.253, 2.474, 9.208], [2.102, 1.363, 6.375], [1.678, 7.81, 5.267], [0.95, 1.701, 10.21], [4.203, 4.166, 12.601], [9.574, 1.588, 8.383], [8.464, 0.856, 10.734], [7.181, 3.994, 9.73], [9.87, 4.765, 11.218], [6.194, 4.262, 10.954], [1.025, 2.388, 5.709], [9.637, 4.157, 6.458], [4.038, 8.484, 5.919], [7.383, 0.137, 8.334], [5.687, 0.768, 6.525], [4.748, 8.249, 10.647], [5.01, 5.141, 11.637], [10.442, 6.026, 10.367], [10.448, 8.305, 9.0], [4.718, 1.032, 9.649], [8.708, 4.224, 10.218], [1.365, 6.654, 7.647], [8.922, 6.267, 8.078], [8.393, 7.49, 10.5], [2.308, 7.734, 9.911], [2.509, 8.99, 6.025], [9.47, 9.43, 11.986], [2.26, 10.498, 5.5], [4.767, 1.199, 11.167], [4.19, 7.248, 8.295], [8.236, 1.189, 9.202], [9.948, 6.637, 5.732], [6.011, 10.142, 7.666], [7.526, 5.428, 6.038], [3.831, 7.201, 9.856], [5.747, 3.474, 6.439], [6.261, 2.67, 13.608], [4.978, 2.168, 6.979], [1.512, 8.586, 17.054], [0.6, 3.792, 11.556], [4.911, 2.234, 8.622], [9.001, 5.64, 6.586], [8.566, 7.486, 13.334], [5.216, 6.1, 6.399], [1.629, 1.094, 7.923], [1.018, 2.232, 11.731], [0.963, 3.523, 8.086], [7.996, 7.53, 14.873], [9.527, 7.009, 9.429], [5.433, 8.063, 12.096], [6.825, 1.304, 14.217], [8.342, 8.273, 11.944], [4.022, 5.723, 10.463], [9.131, 8.047, 15.892], [2.467, 1.966, 12.262], [6.573, 4.87, 8.492], [2.074, 9.091, 7.577], [6.835, 8.857, 11.998], [4.47, 8.692, 13.211], [10.373, 1.401, 12.521], [9.615, 3.046, 14.822], [9.1, 0.491, 12.185], [6.244, 4.941, 6.885], [4.938, 7.596, 6.927], [1.471, 7.997, 8.573], [6.199, 8.6, 7.199], [1.042, 6.544, 6.048], [1.518, 5.007, 5.764], [0.704, 3.779, 6.484], [10.359, 6.494, 20.394], [1.385, 3.321, 17.061], [6.961, 6.049, 22.638], [10.461, 3.526, 22.448], [3.27, 1.558, 19.992], [8.71, 4.934, 22.93], [8.706, 8.813, 24.384], [5.624, -0.316, 20.851], [6.96, 3.525, 22.446], [8.67, 5.185, 20.765], [3.46, 6.049, 22.639], [3.253, 10.163, 15.53], [5.21, 4.935, 22.93], [1.709, -0.314, 22.916], [8.713, 6.374, 24.45], [8.546, 2.574, 20.409], [10.459, 0.806, 22.63], [3.066, 2.338, 14.736], [1.423, 7.863, 20.174], [5.228, 7.663, 20.556], [3.56, 5.726, 19.178], [5.208, 8.814, 24.388], [5.21, 6.373, 24.453], [1.685, 5.434, 20.808], [6.957, 8.777, 22.434], [5.208, 3.56, 24.399], [10.46, 6.052, 22.628], [5.208, 1.118, 24.444], [10.46, 8.78, 22.432], [6.961, 7.524, 24.02], [10.73, 7.183, 16.766], [7.083, 5.2, 18.88], [3.46, 8.775, 22.434], [6.966, 6.588, 20.465], [10.361, 1.37, 20.294], [10.325, -0.206, 18.938], [4.569, 1.908, 16.666], [1.709, 4.934, 22.929], [10.46, 7.522, 24.015], [1.711, 3.56, 24.401], [1.709, 1.118, 24.447], [3.492, 9.05, 19.601], [3.46, 7.523, 24.021], [3.459, 0.801, 22.628], [2.475, 0.743, 18.179], [5.221, 4.137, 19.152], [10.46, 2.268, 24.028], [6.96, 2.267, 24.026], [4.69, 7.693, 17.955], [4.266, 2.269, 13.099], [8.708, 3.56, 24.402], [7.26, 0.077, 18.721], [3.458, 3.525, 22.445], [9.892, 7.508, 18.556], [1.4, 2.676, 20.024], [5.208, -0.315, 22.914], [1.705, 6.373, 24.45], [6.959, 0.801, 22.632], [8.694, 9.129, 19.342], [1.656, 9.468, 18.816], [8.709, 1.118, 24.448], [3.288, 7.152, 20.665], [1.681, 0.249, 20.725], [8.674, 0.03, 20.842], [5.437, 5.158, 20.85], [1.708, 8.813, 24.386], [1.885, 4.41, 18.92], [8.71, -0.312, 22.915], [10.347, 4.907, 19.019], [1.887, 5.916, 17.327], [6.781, 1.355, 20.386], [3.46, 2.267, 24.024], [7.715, 5.921, 15.149], [3.809, 6.372, 17.073], [0.711, 1.03, 15.998], [5.577, 9.802, 16.887], [6.624, 8.357, 14.934], [7.324, 1.381, 15.79], [8.913, 4.087, 17.032], [8.737, 7.704, 20.789], [5.112, 2.482, 20.576], [8.031, 0.653, 13.365], [5.377, 9.197, 19.076], [10.576, 5.782, 15.175], [4.862, 4.908, 17.134], [2.66, 1.273, 16.176], [6.1, 1.156, 17.267], [4.904, 0.686, 18.877], [9.162, 4.845, 14.558], [8.6, 3.96, 18.96], [9.704, 2.196, 18.388], [5.662, 6.463, 12.347], [9.184, 5.003, 12.673], [7.015, 8.06, 18.948], [3.983, 7.414, 15.471], [5.444, 0.401, 14.196], [6.741, 2.672, 18.524], [10.293, 2.569, 16.605], [4.849, 9.079, 15.05], [3.477, 3.178, 18.8]]}, "run_times": ["melt and quench of 2 cells with the learned potential PET-MAD, 64 runs (172 atoms): 2,566 to 5,999 s each on 4 vCPUs (AMD EPYC, Intel Xeon).", "r²SCAN relaxation, 128 runs (172 atoms): 135 to 1,030 s each on 16 vCPUs (AMD EPYC, Intel Xeon).", "HSE06 single point, 4 runs (172 atoms): 442 to 1,088 s each on 16 vCPUs (AMD EPYC, Intel Xeon)."]}